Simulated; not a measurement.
{"formula": "Sr2AgBi2", "space_group": "C2/m", "property": "plasma frequency and Fermi velocity", "method": {"name": "r²SCAN+rVV10", "program": "The DFT code and BoltzTraP2 26.3.1", "known_error": "In our tests on 28 metals, its plasma frequencies missed the measured ones by 13% in the median and were mostly too high, most of all in the magnets Fe and FeSn, at 1.7 and 2.6 times the measured."}, "notes": ["BoltzTraP2 interpolated the bands from 11545 irreducible k-points. The sums over the Fermi surface are at 300 K, without spin–orbit coupling. The plasma frequency is Drude's, unscreened. All electrons are taken to have one mean free path λ, which isn't calculated. Correlations that make electrons heavier are left out."], "values": {"plasma_frequency_eV": 1.6, "rms_fermi_velocity_1e5_m_per_s": 4.88, "resistivity_times_mean_free_path_1e-16_ohm_m2": 108, "lowest_plasma_frequency_eV": 0.92, "highest_plasma_frequency_eV": 2.23, "resistivity_times_mean_free_path_along_best_axis_1e-16_ohm_m2": 60.3, "resistivity_times_mean_free_path_along_worst_axis_1e-16_ohm_m2": 245}, "structure": {"cell": {"a": 12.423, "b": 4.826, "c": 11.767, "beta": 114.99}, "sites": [["Sr", "4i", 0.0177, 0, 0.3479], ["Sr", "4i", 0.1743, 0, 0.1053], ["Ag", "4i", 0.3012, 0, 0.6608], ["Bi", "4i", 0.3355, 0, 0.4125], ["Bi", "4i", 0.4609, 0, 0.1193]], "relaxed_in": "r²SCAN+rVV10", "starting_structure": "a calculated one from the Alexandria database"}, "ground_state": {"method": "r²SCAN+rVV10", "program": "dft", "energy_above_hull_meV_per_atom": 71, "magnetic_order": "none"}, "notes_on_the_results": {"notes": ["The plasma frequency is 2.23 eV at 13° from c, 1.37 along b and 0.92 at 13° from the normal to the bc plane, with a root mean square of 1.60. On their own k-mesh, these sums have 0.13 states per eV and atom at the Fermi level.", "The resistivity times λ is 60.3 × 10⁻¹⁶ Ω m² at 12° from c, 142 along b and 245 at 12° from the normal to the bc plane, with a harmonic mean of 108.", "The remaining notes are on the crystal's structure and ground state.", "Spin–orbit coupling takes the ground state's density of states at the Fermi level from 0.14 to 0.20 per eV per atom."]}, "run_times": {"this_property": ["r²SCAN+rVV10 single point with band energies, 19 runs (10 atoms, 144 k-points): from 10 s (bands at 69 k-points) to 82 s (bands at 1,649 k-points) on 16 vCPUs, summing to 15 min.", "BoltzTraP2, band interpolation and Boltzmann transport, 4 runs (10 atoms, 5 bands): from 2 s (184 irreducible k-points) to 9 s (1,412 irreducible k-points) on 4 vCPUs (AMD EPYC), summing to 18 s.", "BoltzTraP2, band interpolation and Boltzmann transport, 2 runs (10 atoms, 5 bands): 40 s (4,121 irreducible k-points) and 6.4 min (11,545 irreducible k-points) on 32 vCPUs.", "Together these used 7.8 vCPU-hours."]}}